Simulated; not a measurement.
{"formula": "NiFe2O4", "space_group": "Imma", "property": "relaxed structure and ground state", "method": {"name": "PBE0", "program": "dft", "in_general": "The crystal is relaxed with density functional theory in a plane-wave PAW code, using PBE0, a hybrid functional with a quarter of exact exchange, with spin. DFT starts from a learned potential's guess (PET-MAD or PET-OMat) where that lies near the starting structure, and from the starting structure too where the guess goes far. A few collinear magnetic orders are tried wherever a moment survives, and the relaxation keeps the starting symmetry unless such an order lowers it. All this is at 0 K, for perfectly ordered crystals, without zero-point energy, spin–orbit coupling, a Hubbard U or long-range dispersion forces. Here r²SCAN relaxes each crystal first and searches its magnetic orders. PBE0 then relaxes it again on a coarser k-mesh, and its energy is corrected to the usual mesh by the change that r²SCAN shows between the two. In HSE06, where we tested it, that leaves an error of about 2 meV per atom in an insulator, and up to 20 in a metal. Where both functionals give a crystal no moments and a gap of over 0.15 eV, and r²SCAN shows that the coarser mesh displaces its structure, that is corrected in the same way.", "caveats": ["Elemental Ni's magnetic order and energy are in doubt, since its d orbitals have several states. In our tests in HSE06, a ferromagnet of lower symmetry lay 0.05 eV per atom below the cubic one that was compared.", "The real crystal is a cubic inverse spinel, with Ni and Fe mixed on the octahedral sites. This is an ordered model of it, in Imma, whose a and b axes lie at 45° to the cube's."]}, "notes": ["Elemental Ni's magnetic order and energy are in doubt, since its d orbitals have several states. In our tests in HSE06, a ferromagnet of lower symmetry lay 0.05 eV per atom below the cubic one that was compared."], "values": {"volume_Å3_per_atom": 10.33, "density_g_per_cm3": 5.38, "formation_energy_eV_per_atom": -1.732, "band_gap_eV": 3.35, "least_direct_gap_eV": 3.9, "magnetic_order": "ferrimagnetic", "net_spin_moment_μB_per_formula_unit": 2.0, "largest_atomic_spin_moment_μB": 4.0}, "structure": {"cell": {"a": 5.914, "b": 5.892, "c": 8.303}, "sites": [["Ni", "4a", 0, 0, 0], ["Fe", "4c", 0.25, 0.25, 0.25], ["Fe", "4e", 0, 0.25, 0.6209], ["O", "8h", 0, 0.0145, 0.2488], ["O", "8i", 0.2417, 0.25, 0.0096]], "relaxed_in": "PBE0", "starting_structure": "a calculated one from the Materials Project", "before_relaxation": {"space_group": "Imma", "cell": {"a": 5.878, "b": 5.881, "c": 8.26}, "sites": [["Ni", "4a", 0, 0, 0], ["Fe", "4c", 0.25, 0.25, 0.25], ["Fe", "4e", 0, 0.25, 0.6225], ["O", "8h", 0, 0.0135, 0.2477], ["O", "8i", 0.2404, 0.25, 0.0084]]}}, "notes_on_the_results": {"notes": ["Relaxed NiFe₂O₄: space group Imma, 14 atoms in the primitive cell, 10.33 Å³ per atom, 5.38 g/cm³", "Neighbours: Ni has 6 O (4 at 2.05 and 2 at 2.07 Å) [NiO₆ octahedron, angles 86 to 94°]. Fe1 has 6 O (2 at 2.00 and 4 at 2.03 Å) [FeO₆ octahedron, angles 86 to 94°]. Fe2 has 4 O (2 at 1.87 and 2 at 1.90 Å) [FeO₄ tetrahedron]. O1 has 3 Fe (1 at 1.90 and 2 at 2.03 Å) and 1 Ni at 2.07 Å. O2 has 2 Fe at 1.87 and 2.00 Å and 2 Ni at 2.05 Å. The shortest Ni–Fe distance is 2.94 Å, Ni–Ni 2.95 Å and Fe–Fe 2.96 Å.", "Formation energy: −1.732 eV per atom, from fcc Ni (space group Fm-3m, antiferromagnetic in the lowest state that our search found in PBE0, unlike the real metal), ferromagnetic bcc Fe (space group Im-3m) and O₂ molecules.", "Magnetism: ferrimagnetic, with a net moment of 2.00 μB per formula unit (μ₀M = 0.322 T). Spins are parallel out to 2.96 Å, and opposed in all of the Fe1–Fe2 pairs at 3.42 Å and in all of the Fe2–Ni pairs at 3.45 Å. The moments within atomic spheres, whose radii are about 0.4 of each atom's shortest bond and so grow with it, are Ni 1.67, Fe1 4.00, Fe2 −3.77, O1 0.09 μB. r²SCAN searched the magnetic orders from 19 collinear starts, and its best with opposed spins was then relaxed in PBE0, as were parallel spins. In PBE0 it lies 197 meV per Ni or Fe atom below them. In r²SCAN itself, the best order with opposed spins lies 300 meV per Ni or Fe atom below parallel spins.", "r²SCAN had relaxed the crystal to 10.22 Å³ per atom.", "Band gap (PBE0): 3.35 eV, from the top of the valence bands at Γ in the majority spin to the bottom of the conduction bands at Γ in the other. The least direct gap within one spin is 3.90 eV, at the zone-boundary point k = (0, 0, 1). On this structure r²SCAN's gap is 0.72 eV, and its least direct gap within one spin is 1.01 eV. Here k is in the reciprocal axes of the conventional cell."]}, "run_times": {"this_calculation": ["r²SCAN single point, 22 runs: from 12 s (14 atoms, 72 k-points, light settings) to 2.1 min (14 atoms, 72 k-points, spin-polarised, light settings) on 4 vCPUs (Intel Xeon), summing to 16 min.", "r²SCAN single point, 5 runs (14 atoms, spin-polarised): from 28 s to 56 s (both of those: 300 k-points) on 16 vCPUs (Intel Xeon), summing to 3.4 min.", "r²SCAN relaxation, 2 runs (14 atoms, 5×5×5 k-mesh, spin-polarised, 6 steps): 30 to 53 s each on 16 vCPUs (Intel Xeon).", "PBE0 single point, 5 runs (14 atoms, spin-polarised): from 86 s (4×4×4 k-mesh) to 26 min (48 k-points) on 16 vCPUs, summing to 43 min.", "PBEsol+U single point, 2 runs (14 atoms, 16 k-points, spin-polarised): 6 to 8 s each on 4 vCPUs (Intel Xeon).", "PBE0 relaxation, 2 runs (14 atoms, 4×4×4 k-mesh, spin-polarised, 4 steps): 4.2 to 6.0 min each on 16 vCPUs.", "r²SCAN single point with band energies, 2 runs (14 atoms, 300 k-points, spin-polarised): 46 s (bands at 16 k-points) and 66 s (bands at 153 k-points) on 16 vCPUs (Intel Xeon).", "PBE0 single point with band energies (14 atoms, 48 k-points, bands at 2 k-points, spin-polarised): 34 min on 16 vCPUs (AMD EPYC).", "Together these used 26 vCPU-hours."]}}